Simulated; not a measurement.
{"formula": "Sc3ZrRh", "space_group": "C2/m", "property": "electric field gradients and quadrupole couplings", "method": {"name": "r²SCAN", "program": "dft", "known_error": "In our tests on 74 crystals, none a known magnet or with a U, 83 quadrupole couplings lay typically 10% from the measured ones, but small ones can be far off, and in four salts with nearly degenerate d orbitals Fe's Mössbauer splittings were mostly 1.6 to 3 times too large."}, "notes": ["The gradients are for atoms at rest. Vzz is the tensor's principal value of largest size. A coupling is the size of eQVzz/h, for the isotope's tabulated quadrupole moment Q (Stone, IAEA, INDC(NDS)-0833, 2021). A site's number counts its element's sites in the structure's order.", "The gradients are those of the magnetic state, whose order, uneven filling of the orbitals or slight distortion can give a site a gradient or an asymmetry that the structure's symmetry forbids. Where it makes a site's atoms differ, the largest is given. An NQR line leaves out the hyperfine field of that order, which would split it."], "caution": "Some of these results are doubtful; see the notes after them.", "structure": {"cell": {"a": 17.272, "b": 3.325, "c": 7.521, "beta": 102.67}, "sites": [["Sc", "4i", 0.0039, 0, 0.205], ["Sc", "4i", 0.1814, 0, 0.8818], ["Sc", "4i", 0.1952, 0, 0.3175], ["Zr", "4i", 0.4086, 0, 0.4514], ["Rh", "4i", 0.3984, 0, 0.9425]], "relaxed_in": "r²SCAN", "starting_structure": "a calculated one from the Alexandria database"}, "values": {"sites": {"Sc1": {"Vzz_1e21_V_per_m2": 0.65, "asymmetry": 0.84, "Vzz_axis": "at 87° to its shortest bond (to Rh)", "isotope": "45Sc", "quadrupole_coupling_size_MHz": 3.43, "highest_NQR_line_MHz": 0.68}, "Sc2": {"Vzz_1e21_V_per_m2": 2.55, "asymmetry": 0.11, "Vzz_axis": "at 88° to its shortest bond (to Rh)", "isotope": "45Sc", "quadrupole_coupling_size_MHz": 13.6, "highest_NQR_line_MHz": 2.91}, "Sc3": {"Vzz_1e21_V_per_m2": -1.48, "asymmetry": 0.33, "Vzz_axis": "at 39° to its shortest bond (to Rh)", "isotope": "45Sc", "quadrupole_coupling_size_MHz": 7.87, "highest_NQR_line_MHz": 1.67}, "Zr": {"Vzz_1e21_V_per_m2": -4.45, "asymmetry": 0.61, "isotope": "91Zr", "quadrupole_coupling_size_MHz": 18.9, "highest_NQR_line_MHz": 5.35}, "Rh": {"Vzz_1e21_V_per_m2": -4.38, "asymmetry": 0.02}}}, "ground_state": {"method": "r²SCAN", "program": "dft", "energy_above_hull_meV_per_atom": 67, "magnetic_order": "ferromagnetic", "kind_of_order_is_decided_in_this_method": false}, "notes_on_the_results": {"notes": ["At Zr and Rh, a coarser mesh of k-points may change the gradient by up to a quarter, or by 0.04 × 10²¹ V/m² where it is small.", "Where the asymmetry is near 1, Vzz's sign and axis say little.", "The remaining notes are on the crystal's structure and ground state.", "The magnetic order is undecided, since the lowest states are too close to rank with confidence. DFT often gives a metal weak moments that the real one lacks, so this one's may not be real."]}, "run_times": {"this_property": ["r²SCAN single point with electric field gradients, 2 runs (10 atoms, spin-polarised): 95 s (1,125 k-points) and 3.6 min (1,920 k-points) on 16 vCPUs (AMD EPYC)."]}}